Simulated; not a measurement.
{"material": "amorphous SiO₂/largely crystalline HfO₂ with an oxide layer of 75% La and 25% Ac", "family": "dipole layers between amorphous silica and largely crystalline hafnia", "design": {"dopant": "Ac", "codopant": "La", "share": 75}, "added_cations_1e14_per_cm2": {"Ac": 1.81, "La": 5.44}, "method": "Learned potentials made this structure. NEP89 quenched the two films, and PET-MAD relaxed them, and then, with every mass set to 25 u, melted the middle of the stack at 5000 K, held it at 3200 K for 4.5 ps, cooled it to 1400 K in 9 ps and then to 100 K, and relaxed it. r²SCAN at 500 eV (PAW, Γ point, dipole correction) then relaxed it for up to 12 steps, towards 0.12 eV/Å. Atoms tagged 0 stayed where the potentials put them, and those tagged 2 moved as one body. The undoped stacks' and crystalline oxides' values were calculated beforehand in the DFT code, with the same PAW files. A threshold shift is the vacuum step of a blank, which is the same stack with a layer of HfO₂, less this stack's.", "check_against_measurements": "This method missed its check: for six elements, differences between mean shifts were 0.32 V off, where 0.25 was allowed and predicting no change gives 0.44. That supports a large change's direction, and not its size. The other quantities are unchecked. No measured shift was compared for Ac.", "limits": "There is no silicon channel, gate metal or fixed charge, and the layer was put at the interface by hand. The potentials have no explicit long-range electrostatics. PET-MAD's energies favour large dipoles more than r²SCAN's do, so it probably exaggerates differences between layers. The slab's free faces can set its gap. The melt's height is fixed by an assumed volume for each oxide, which the added thickness mostly repeats.", "note": "This is one small glass. Its step scatters from glass to glass by 0.6 to 1.2 V, depending on the layer, so only the mean of many is a prediction. A state's shares are as the DFT code divides it among the atoms, and another division would give other shares.", "zero_of_the_shifts": "The blank only adds HfO₂ to HfO₂, which should shift nothing, yet its vacuum step lies 0.26 ± 0.05 V from that of the stack with no layer, for an unknown cause. So the zero of these shifts is unsure by about that much, and those from the blank were mostly more negative than the measured ones.", "threshold_shift_of_all_cells_V": {"mean": -0.598, "standard_error": 0.068, "cells": 128, "mean_from_the_stack_with_no_layer": -0.333}, "r2SCAN": {"vacuum_step_hafnia_less_silica_eV": -2.027, "slab_gap_eV": 0.77, "highest_filled_state_shares": {"Si": 0.05, "O": 0.95, "Hf": 0.0, "La": 0.0, "Ac": 0.0}, "lowest_empty_state_shares": {"Si": 0.02, "O": 0.45, "Hf": 0.11, "La": 0.35, "Ac": 0.07}, "threshold_shift_V": 0.654, "largest_force_left_eV_per_angstrom": 0.096, "dopants": {"Ac": {"effective_coordination_number": 5.7, "oxygen_bond_angstrom": 2.541, "share_of_its_oxygens_on_Si": 0.27, "share_of_its_oxygens_on_Hf": 0.73}, "La": {"effective_coordination_number": 5.35, "oxygen_bond_angstrom": 2.432, "share_of_its_oxygens_on_Si": 0.46, "share_of_its_oxygens_on_Hf": 0.54}}, "Si_O_Si_bridges": 43, "oxygens_on_one_Si": 10, "O_O_bonds": 0}, "structure_from_the_learned_potentials": {"cell_angstrom": [10.5, 10.5, 30.0], "elements": "Si Si Si O Si O Si O O O O Si Si Si Si O O Si O Si Si O O Si O Si O O Si O O Si O Si O Si Si O Si Si Si O O O O O O O O Si O O O O Si O O O O O O O O O O O O O O O O O O Hf Hf O O O O O O O O O Hf O O O O O O O O Hf O O O Hf O Hf O O Hf O Hf Hf Hf O O O Hf O O Hf Hf O O Hf O O Hf Hf O O O Hf Hf O O Hf Hf O Hf O O O O Hf Hf O O Hf O O La O O La La La O O O La O O Ac O La O O O Ac O", "tags": "10111100011101110101110110100110100001000111000001010100100100000101011121111211211122212221211122121122112222222211222211212111121121211212122111111111111111111111", "positions_angstrom": [[3.297, 5.818, 11.474], [4.583, 10.281, 6.404], [5.745, 7.283, 11.436], [10.296, 8.59, 10.644], [4.274, 6.752, 16.762], [8.141, 3.875, 10.407], [7.96, 3.932, 8.79], [3.571, 0.845, 5.646], [2.392, 4.998, 7.908], [1.934, 1.524, 12.802], [5.826, 6.653, 9.994], [8.462, 6.416, 12.061], [2.43, 1.911, 6.163], [5.593, 9.955, 12.374], [3.182, 1.087, 11.845], [2.881, 0.959, 10.254], [4.439, 0.126, 8.007], [4.85, 3.509, 12.741], [9.932, 1.533, 7.663], [7.965, 3.616, 11.958], [8.319, 0.788, 11.641], [4.296, 7.001, 12.14], [4.771, 2.489, 9.185], [10.106, 8.833, 12.233], [4.164, 4.488, 11.655], [3.667, 1.329, 8.809], [3.139, 6.336, 9.981], [2.744, 3.464, 5.735], [8.448, 7.494, 6.961], [9.322, 7.51, 12.856], [6.049, 8.832, 11.282], [3.612, 7.319, 6.691], [4.564, 3.85, 14.294], [7.721, 10.218, 6.223], [0.664, 5.128, 6.043], [2.115, 6.365, 8.74], [6.062, 6.389, 8.43], [8.725, 2.236, 12.36], [2.249, 4.91, 6.284], [8.604, 1.15, 8.516], [9.87, 1.815, 6.059], [4.434, 2.045, 12.312], [9.299, 10.159, 15.63], [8.761, 6.529, 10.491], [9.361, 3.34, 5.722], [0.924, 1.578, 5.594], [7.606, 2.42, 8.331], [9.434, 7.773, 8.239], [8.337, 8.736, 5.921], [9.931, 7.34, 9.672], [4.711, 6.505, 7.57], [0.918, 9.026, 13.085], [7.852, 10.403, 7.835], [5.842, 9.465, 13.857], [9.651, 4.77, 6.465], [9.295, 4.494, 8.038], [0.678, 6.373, 9.466], [6.132, 10.405, 5.878], [3.072, 6.178, 5.635], [6.495, 3.719, 12.587], [4.128, 8.732, 6.105], [7.008, 7.414, 7.655], [8.808, 6.131, 6.131], [6.715, 4.896, 8.42], [2.352, 7.602, 7.701], [6.746, 0.624, 12.009], [8.712, 0.802, 5.48], [1.97, 5.792, 12.36], [2.51, 1.845, 7.79], [8.782, 0.833, 10.107], [6.88, 6.561, 12.405], [8.819, 4.894, 12.668], [8.841, 1.676, 24.447], [9.462, 6.853, 20.241], [8.977, 0.086, 20.432], [5.14, 0.062, 18.85], [9.886, 8.738, 20.889], [8.81, 3.426, 22.493], [2.331, 1.447, 20.366], [7.651, 1.726, 20.223], [1.156, 8.662, 24.521], [7.957, 1.292, 17.372], [4.919, 3.26, 18.78], [9.034, 7.391, 18.321], [4.965, 5.164, 22.977], [8.844, 8.668, 24.457], [8.808, 10.415, 22.501], [2.27, 3.443, 18.764], [6.085, 3.417, 22.681], [3.595, 1.668, 24.459], [8.813, 6.926, 22.491], [4.574, 5.0, 20.657], [0.84, 6.92, 22.692], [3.554, 3.173, 20.346], [2.543, 9.553, 15.291], [2.841, 6.444, 17.455], [3.596, 8.659, 24.447], [7.554, 6.917, 24.073], [2.571, 9.261, 19.312], [10.221, 5.172, 22.978], [7.734, 9.578, 19.271], [10.002, 3.233, 18.52], [7.549, 3.422, 24.073], [3.561, 6.898, 22.499], [6.042, 5.09, 19.154], [6.049, 8.803, 18.459], [10.221, 8.667, 22.99], [3.555, 10.421, 22.502], [3.556, 3.408, 22.493], [3.594, 5.155, 24.453], [10.221, 1.67, 22.985], [1.154, 1.67, 24.515], [1.151, 5.17, 24.511], [7.552, 10.419, 24.081], [3.794, 10.428, 20.416], [0.011, 2.731, 15.469], [0.833, 3.42, 22.695], [2.305, 10.415, 24.09], [6.405, 8.665, 24.505], [0.834, 10.417, 22.707], [8.802, 3.532, 20.229], [6.402, 1.746, 18.558], [6.4, 5.168, 24.502], [8.821, 5.102, 16.212], [8.841, 5.176, 24.444], [0.935, 1.799, 18.968], [9.128, 9.329, 17.476], [4.384, 8.375, 17.189], [10.106, 4.986, 20.897], [2.304, 6.911, 24.084], [8.867, 3.149, 16.672], [4.841, 1.702, 20.863], [4.964, 1.669, 22.983], [5.606, 7.004, 19.105], [6.402, 1.674, 24.506], [10.162, 1.803, 20.782], [4.696, 8.721, 20.883], [4.972, 8.663, 22.98], [2.384, 9.417, 17.284], [6.08, 10.418, 22.696], [10.151, 0.145, 18.726], [2.305, 3.416, 24.082], [6.086, 6.914, 22.682], [0.6, 8.584, 17.018], [0.387, 6.161, 17.257], [7.743, 5.37, 20.182], [7.148, 8.986, 16.821], [2.644, 7.605, 14.017], [6.689, 5.169, 15.053], [0.676, 4.207, 13.721], [5.324, 1.605, 16.702], [9.186, 10.178, 12.457], [0.834, 6.684, 19.493], [3.033, 7.028, 20.118], [5.306, 5.442, 17.123], [3.977, 10.167, 12.202], [6.953, 0.511, 15.239], [7.406, 3.643, 18.376], [0.743, 0.4, 14.65], [4.46, 6.688, 15.161], [1.294, 5.734, 15.031], [7.411, 3.057, 15.272], [3.656, 3.089, 16.628], [1.983, 0.918, 17.355]]}, "structure_after_r2SCAN": {"cell_angstrom": [10.5, 10.5, 30.0], "elements": "Si Si Si O Si O Si O O O O Si Si Si Si O O Si O Si Si O O Si O Si O O Si O O Si O Si O Si Si O Si Si Si O O O O O O O O Si O O O O Si O O O O O O O O O O O O O O O O O O Hf Hf O O O O O O O O O Hf O O O O O O O O Hf O O O Hf O Hf O O Hf O Hf Hf Hf O O O Hf O O Hf Hf O O Hf O O Hf Hf O O O Hf Hf O O Hf Hf O Hf O O O O Hf Hf O O Hf O O La O O La La La O O O La O O Ac O La O O O Ac O", "tags": "10111100011101110101110110100110100001000111000001010100100100000101011121111211211122212221211122121122112222222211222211212111121121211212122111111111111111111111", "positions_angstrom": [[3.352, 6.008, 11.524], [4.583, 10.281, 6.404], [5.882, 7.409, 11.405], [10.425, 8.615, 10.668], [4.693, 7.034, 16.768], [8.246, 3.918, 10.387], [7.96, 3.932, 8.79], [3.571, 0.845, 5.646], [2.392, 4.998, 7.908], [2.034, 1.46, 12.643], [5.902, 6.745, 9.984], [8.549, 6.504, 12.051], [2.43, 1.911, 6.163], [5.765, 10.068, 12.405], [3.314, 1.118, 11.733], [2.902, 0.837, 10.205], [4.439, 0.126, 8.007], [4.937, 3.619, 12.69], [9.932, 1.533, 7.663], [8.082, 3.666, 11.936], [8.436, 0.843, 11.64], [4.426, 7.186, 12.078], [4.771, 2.489, 9.185], [10.261, 8.9, 12.265], [4.188, 4.655, 11.718], [3.667, 1.329, 8.809], [3.133, 6.387, 9.996], [2.744, 3.464, 5.735], [8.448, 7.494, 6.961], [9.505, 7.516, 12.871], [6.283, 8.942, 11.336], [3.612, 7.319, 6.691], [4.805, 4.0, 14.27], [7.721, 10.218, 6.223], [0.664, 5.128, 6.043], [2.115, 6.365, 8.74], [6.062, 6.389, 8.43], [8.844, 2.291, 12.348], [2.249, 4.91, 6.284], [8.604, 1.15, 8.516], [9.87, 1.815, 6.059], [4.478, 2.159, 12.284], [9.596, 10.537, 15.58], [8.78, 6.638, 10.486], [9.361, 3.34, 5.722], [0.924, 1.578, 5.594], [7.606, 2.42, 8.331], [9.434, 7.773, 8.239], [8.337, 8.736, 5.921], [9.982, 7.401, 9.671], [4.711, 6.505, 7.57], [1.042, 9.17, 13.146], [7.852, 10.403, 7.835], [5.936, 9.659, 13.925], [9.651, 4.77, 6.465], [9.295, 4.494, 8.038], [0.676, 6.37, 9.46], [6.132, 10.405, 5.878], [3.072, 6.178, 5.635], [6.587, 3.788, 12.505], [4.128, 8.732, 6.105], [7.008, 7.414, 7.655], [8.808, 6.131, 6.131], [6.715, 4.896, 8.42], [2.352, 7.602, 7.701], [6.867, 0.762, 12.059], [8.712, 0.802, 5.48], [2.096, 6.15, 12.489], [2.51, 1.845, 7.79], [8.841, 0.835, 10.096], [6.975, 6.676, 12.429], [8.868, 4.984, 12.644], [9.36, 2.185, 24.423], [9.963, 7.39, 20.232], [9.385, 0.599, 20.403], [5.511, 0.573, 18.736], [10.352, 9.265, 20.881], [9.33, 3.936, 22.469], [2.819, 1.935, 20.426], [8.124, 2.26, 20.146], [1.676, 9.171, 24.497], [8.398, 1.677, 17.314], [5.352, 3.782, 18.758], [9.493, 7.908, 18.322], [5.485, 5.673, 22.953], [9.364, 9.177, 24.433], [9.328, 10.924, 22.477], [2.658, 3.942, 18.9], [6.605, 3.926, 22.657], [4.115, 2.178, 24.435], [9.333, 7.435, 22.468], [5.102, 5.484, 20.674], [1.36, 7.43, 22.668], [4.055, 3.678, 20.354], [2.941, 10.142, 15.283], [3.464, 6.366, 17.598], [4.116, 9.168, 24.423], [8.074, 7.426, 24.05], [3.044, 9.76, 19.311], [10.74, 5.681, 22.954], [8.107, 10.043, 19.322], [10.453, 3.71, 18.498], [8.069, 3.931, 24.049], [4.081, 7.407, 22.475], [6.528, 5.563, 19.082], [6.422, 9.281, 18.51], [10.74, 9.176, 22.966], [4.075, 10.93, 22.478], [4.076, 3.918, 22.47], [4.114, 5.664, 24.429], [10.741, 2.179, 22.962], [1.674, 2.179, 24.492], [1.671, 5.679, 24.487], [8.072, 10.928, 24.057], [4.264, 10.944, 20.385], [0.528, 3.137, 15.499], [1.353, 3.929, 22.671], [2.825, 10.924, 24.067], [6.925, 9.174, 24.481], [1.354, 10.926, 22.683], [9.28, 4.038, 20.196], [6.823, 2.256, 18.439], [6.92, 5.677, 24.479], [9.55, 5.44, 15.964], [9.361, 5.685, 24.42], [1.391, 2.298, 19.057], [9.498, 9.87, 17.46], [4.635, 8.649, 17.241], [10.588, 5.496, 20.873], [2.824, 7.421, 24.06], [9.356, 3.532, 16.629], [5.349, 2.192, 20.837], [5.484, 2.178, 22.959], [6.034, 7.453, 19.118], [6.922, 2.184, 24.482], [10.633, 2.3, 20.796], [5.256, 9.263, 20.826], [5.492, 9.172, 22.957], [2.812, 10.004, 17.274], [6.6, 10.928, 22.673], [10.549, 0.671, 18.725], [2.824, 3.925, 24.058], [6.606, 7.423, 22.658], [1.051, 9.18, 17.071], [0.868, 6.694, 17.313], [8.23, 5.84, 20.108], [7.476, 9.471, 16.873], [3.119, 8.201, 13.952], [6.866, 5.301, 14.879], [0.609, 5.118, 14.068], [5.772, 2.209, 16.655], [9.255, 10.193, 12.443], [1.339, 7.25, 19.526], [3.586, 7.51, 20.061], [5.99, 5.968, 17.044], [4.154, 10.23, 12.158], [7.241, 0.852, 15.167], [7.868, 4.116, 18.234], [1.024, 0.805, 14.54], [4.703, 6.91, 15.162], [1.696, 6.616, 15.188], [7.959, 3.394, 15.157], [3.892, 3.594, 16.69], [2.472, 1.496, 17.448]]}, "run_times": ["melt and quench of 2 cells with the learned potential PET-MAD, 64 runs (164 atoms): 1,995 to 6,386 s each on 4 vCPUs (AMD EPYC, Intel Xeon).", "r²SCAN relaxation, 128 runs (164 atoms): 280 to 3,078 s each on 16 vCPUs (AMD EPYC, Intel Xeon).", "HSE06 single point, 4 runs (164 atoms): 790 to 1,304 s each on 16 vCPUs (AMD EPYC, Intel Xeon)."]}